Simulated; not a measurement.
{"formula": "Er2Pd2In", "space_group": "P4/mbm", "property": "surface energy and work function", "of": {"face": "(1 0 0)", "termination": "half a plane of In, with Pd at 0.98 Å beneath it as cut"}, "method": {"name": "r²SCAN on a slab", "program": "our DFT code", "known_error": "In our r²SCAN tests, work functions were 0.2 eV too low on average and up to 0.7 (37 faces of 16 crystals), and five elements' mean surface energies within 21% of measurement; compounds' are untested."}, "notes": ["The surface stress is rough: in our test on one face of a metal, it went from 0.8 to 1.9 N/m with the mesh and the thickness.", "The cut leaves half of one plane on each side, and a face that ends in a whole plane can have very different values.", "The cut breaks 14.5 Er–In (3.36 Å), 14.5 Er–Pd (2.95 Å), 7.2 Pd–In (3.02 Å) and 3.6 Pd–Pd (2.78 Å) bonds per nm², for the two new faces together.", "The slab is bare and stoichiometric. A learned potential (PET-OMat) chose its cut and starting positions, from which r²SCAN relaxed it. A reconstruction may have been missed, and no other thickness was tried.", "The remaining notes are on the crystal's structure and ground state.", "Er is calculated as trivalent, with its 4f electrons held in the core, so their moment and levels are left out. Its PAW file is pslibrary's, regenerated with an added f projector that was set by agreement with VASP."], "caution": "The crystal's structure or ground state is in some doubt; see the notes after the results.", "structure": {"cell": {"a": 7.67, "c": 3.606}, "sites": [["Er", "4g", 0.1731, 0.6731, 0], ["Pd", "4h", 0.372, 0.872, 0.5], ["In", "2b", 0, 0, 0.5]], "relaxed_in": "r²SCAN", "starting_structure": "a calculated one from the Materials Project", "slab": {"atoms": 40, "thickness_A": 15.3, "surface_cell": {"a": 3.61, "b": 15.34, "gamma": 90.0}}}, "values": {"surface_energy_J_per_m2": 1.36, "work_function_eV": 3.96, "tensile_surface_stress_averaged_over_directions_N_per_m": 0.7, "outer_atoms_move_out_from_slab_middle_A": {"In": -0.24}}, "ground_state": {"method": "r²SCAN", "program": "our DFT code", "energy_above_hull_meV_per_atom": 0, "magnetic_order_without_4f_moments": "none"}, "notes_on_the_results": {"notes": ["Another cut of this face gives 1.37 J/m², as the mean of its two sides.", "The remaining notes are on the crystal's structure and ground state.", "Learned potentials relaxed some other structures of this formula and put them higher, and DFT didn't calculate them, so one may still be lower."]}, "run_times": {"this_property": ["The learned potential PET-OMat, first guess at the structure, which DFT may not use (10 atoms): 7 s on 4 vCPUs (AMD EPYC).", "The learned potential PET-OMat, screening and relaxations of candidate slabs, 3 runs (at most 112 atoms): from 26 s (1 face) to 3.3 min (10 faces) on 16 vCPUs (AMD EPYC), summing to 4.3 min.", "Our DFT code, r²SCAN relaxation in a fixed cell, 5 runs (cell with vacuum): from 61 s (20 atoms, 50 k-points, 5 steps) to 3.3 min (30 atoms, 40 k-points, 5 steps) on 16 vCPUs (Intel Xeon), summing to 9.5 min.", "Our DFT code, r²SCAN single point, 9 runs: from 16 s (20 atoms, 540 k-points) to 2.3 min (30 atoms, 75 k-points, cell with vacuum) on 16 vCPUs, summing to 11 min.", "Together these used 6.6 vCPU-hours.", "These runs were for 5 cuts of its faces together."]}}